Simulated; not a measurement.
{"material": "amorphous SiO₂/largely crystalline HfO₂ with an oxide layer of 75% Ta and 25% Lu", "family": "dipole layers between amorphous silica and largely crystalline hafnia", "design": {"dopant": "Lu", "codopant": "Ta", "share": 75}, "added_cations_1e14_per_cm2": {"Lu": 1.81, "Ta": 5.44}, "method": "Learned potentials made this structure. NEP89 quenched the two films, and PET-MAD relaxed them, and then, with every mass set to 25 u, melted the middle of the stack at 5000 K, held it at 3200 K for 4.5 ps, cooled it to 1400 K in 9 ps and then to 100 K, and relaxed it. r²SCAN at 500 eV (PAW, Γ point, dipole correction) then relaxed it for up to 12 steps, towards 0.12 eV/Å. Atoms tagged 0 stayed where the potentials put them, and those tagged 2 moved as one body. The undoped stacks' and crystalline oxides' values were calculated beforehand in the DFT code, with the same PAW files. A threshold shift is the vacuum step of a blank, which is the same stack with a layer of HfO₂, less this stack's.", "check_against_measurements": "This method missed its check: for six elements, differences between mean shifts were 0.32 V off, where 0.25 was allowed and predicting no change gives 0.44. That supports a large change's direction, and not its size. The other quantities are unchecked. No measured shift was compared for Lu.", "limits": "There is no silicon channel, gate metal or fixed charge, and the layer was put at the interface by hand. The potentials have no explicit long-range electrostatics. PET-MAD's energies favour large dipoles more than r²SCAN's do, so it probably exaggerates differences between layers. The slab's free faces can set its gap. The melt's height is fixed by an assumed volume for each oxide, which the added thickness mostly repeats.", "note": "This is one small glass. Its step scatters from glass to glass by 0.6 to 1.2 V, depending on the layer, so only the mean of many is a prediction. A state's shares are as the DFT code divides it among the atoms, and another division would give other shares.", "zero_of_the_shifts": "The blank only adds HfO₂ to HfO₂, which should shift nothing, yet its vacuum step lies 0.26 ± 0.05 V from that of the stack with no layer, for an unknown cause. So the zero of these shifts is unsure by about that much, and those from the blank were mostly more negative than the measured ones.", "threshold_shift_of_all_cells_V": {"mean": 0.035, "standard_error": 0.078, "cells": 127, "mean_from_the_stack_with_no_layer": 0.296}, "r2SCAN": {"vacuum_step_hafnia_less_silica_eV": -1.921, "slab_gap_eV": 3.898, "highest_filled_state_shares": {"O": 0.9, "Si": 0.01, "Hf": 0.04, "Ta": 0.0, "Lu": 0.05}, "lowest_empty_state_shares": {"O": 0.37, "Si": 0.0, "Hf": 0.06, "Ta": 0.56, "Lu": 0.01}, "threshold_shift_V": 0.499, "largest_force_left_eV_per_angstrom": 0.113, "dopants": {"Lu": {"effective_coordination_number": 5.04, "oxygen_bond_angstrom": 2.17, "share_of_its_oxygens_on_Si": 0.27, "share_of_its_oxygens_on_Hf": 0.73}, "Ta": {"effective_coordination_number": 5.17, "oxygen_bond_angstrom": 1.95, "share_of_its_oxygens_on_Si": 0.15, "share_of_its_oxygens_on_Hf": 0.74}}, "Si_O_Si_bridges": 44, "oxygens_on_one_Si": 8, "O_O_bonds": 0}, "structure_from_the_learned_potentials": {"cell_angstrom": [10.5, 10.5, 30.0], "elements": "O O Si O O O O O O Si Si O Si Si Si O O O Si O O O Si O O O Si Si O O Si O O O Si O Si O O Si O O O O O Si O Si O Si Si O O Si Si Si O O O O O Si O O O O Si Si O O O O Hf Hf O Hf O O Hf O Hf O O Hf Hf O Hf O Hf O O O O O O Hf O O O O O Hf O Hf O O Hf Hf O O Hf O O O O O O O O O Hf O O O O Hf O O Hf Hf Hf O O Hf O Hf Hf O O O O O Hf O O Ta Lu Ta O Ta O O O O O O O O O O Ta Ta O O Ta O O Lu O O", "tags": "10000100011111010100010000011110100100011101110110011100100100010010101011121212111122212122221111112211112121212221212212112212111122222222112211111111111111111111111111", "positions_angstrom": [[5.478, 4.355, 10.358], [2.27, 1.735, 8.553], [4.449, 5.534, 6.355], [8.019, 7.15, 5.363], [8.524, 3.012, 6.587], [10.451, 4.87, 10.707], [5.318, 6.712, 5.614], [0.569, 9.319, 8.803], [6.514, 10.289, 7.853], [2.762, 0.774, 9.778], [2.595, 7.41, 12.111], [5.88, 8.475, 9.892], [9.276, 1.106, 12.154], [1.41, 10.155, 12.326], [6.81, 8.898, 8.67], [7.886, 0.475, 11.57], [5.598, 1.404, 5.99], [8.334, 9.045, 9.28], [6.651, 0.181, 6.255], [6.735, 7.722, 7.56], [9.37, 0.597, 8.006], [2.337, 0.504, 13.346], [8.494, 4.187, 7.7], [1.124, 5.967, 8.478], [9.398, 8.479, 7.054], [2.342, 7.92, 7.332], [1.857, 1.486, 6.965], [9.503, 3.599, 10.364], [3.532, 1.913, 10.698], [5.214, 5.355, 14.899], [6.423, 0.793, 12.222], [7.057, 4.287, 8.4], [2.996, 6.369, 13.3], [2.818, 5.676, 6.261], [5.484, 4.293, 8.745], [8.894, 1.7, 13.601], [4.62, 2.615, 6.488], [8.17, 0.663, 5.818], [8.886, 5.684, 7.284], [5.36, 8.741, 11.404], [1.636, 8.592, 12.668], [6.746, 4.702, 12.859], [1.88, 10.378, 6.733], [3.882, 8.114, 11.469], [9.89, 2.197, 11.09], [1.316, 5.445, 10.026], [4.791, 5.529, 7.95], [2.173, 2.017, 13.923], [5.289, 10.379, 11.532], [1.972, 9.331, 7.966], [1.638, 6.504, 7.012], [8.004, 3.905, 10.847], [10.325, 10.421, 12.457], [6.537, 3.832, 11.494], [9.27, 1.555, 6.683], [6.573, 7.714, 5.941], [1.794, 6.694, 10.908], [0.367, 1.914, 6.406], [4.869, 4.063, 5.755], [3.964, 4.115, 12.365], [4.868, 2.918, 8.089], [9.285, 6.987, 6.401], [3.149, 9.836, 8.958], [6.118, 2.353, 11.964], [9.59, 3.572, 8.728], [6.321, 9.27, 5.468], [2.947, 3.271, 11.401], [9.541, 9.507, 8.31], [1.736, 0.143, 10.836], [3.066, 2.214, 6.168], [2.387, 4.226, 10.208], [0.346, 6.641, 6.01], [4.854, 0.525, 20.209], [8.754, 3.74, 20.711], [7.616, 9.851, 18.866], [3.012, 0.782, 23.1], [5.052, 5.116, 19.264], [8.261, 9.874, 22.621], [7.382, 8.966, 20.879], [6.51, 7.469, 24.635], [5.994, 8.935, 17.875], [9.961, 0.866, 20.871], [0.121, 3.44, 20.345], [7.889, 1.181, 15.199], [10.011, 6.03, 23.111], [3.007, 4.656, 24.585], [8.265, 3.365, 24.208], [3.576, 2.697, 14.542], [4.763, 8.617, 24.205], [5.4, 8.931, 20.062], [1.263, 7.146, 22.819], [4.76, 1.901, 22.815], [4.762, 7.148, 22.817], [3.009, 9.906, 24.568], [4.294, 7.401, 18.263], [4.806, 6.897, 20.218], [4.298, 4.538, 17.036], [0.797, 1.226, 18.7], [2.107, 4.764, 18.307], [9.08, 8.299, 20.227], [10.01, 7.468, 24.634], [3.012, 6.029, 23.111], [2.943, 6.237, 20.884], [1.296, 1.754, 20.499], [8.305, 2.316, 19.174], [0.24, 6.28, 18.648], [6.51, 6.032, 23.108], [9.295, 0.559, 18.816], [10.015, 2.216, 24.628], [3.269, 2.178, 17.52], [8.262, 8.62, 24.206], [6.636, 6.909, 21.122], [8.266, 4.624, 22.628], [1.266, 1.9, 22.809], [1.257, 9.872, 22.621], [6.556, 2.273, 16.642], [6.514, 9.912, 24.577], [8.678, 7.633, 17.346], [4.767, 9.873, 22.622], [10.016, 4.658, 24.586], [1.304, 5.197, 20.177], [3.011, 2.212, 24.635], [6.654, 0.496, 21.064], [7.974, 6.65, 14.655], [4.757, 4.622, 22.629], [4.761, 3.365, 24.21], [6.341, 10.162, 16.232], [6.512, 4.659, 24.579], [0.858, 5.346, 16.818], [4.718, 1.087, 16.477], [8.811, 6.662, 19.193], [2.992, 0.73, 20.939], [8.26, 7.149, 22.817], [10.013, 0.781, 23.102], [6.511, 2.219, 24.631], [1.262, 8.616, 24.206], [6.511, 0.783, 23.103], [3.014, 7.466, 24.637], [10.011, 9.91, 24.576], [8.263, 1.9, 22.815], [8.073, 4.688, 19.134], [5.051, 2.391, 19.504], [1.264, 3.365, 24.207], [1.262, 4.621, 22.626], [1.825, 2.92, 12.573], [5.411, 6.03, 17.339], [6.762, 8.604, 14.543], [8.097, 3.367, 17.405], [0.002, 9.78, 17.274], [7.148, 5.028, 14.67], [7.034, 5.009, 16.815], [3.257, 0.021, 15.913], [9.793, 4.143, 17.063], [4.745, 0.033, 18.238], [0.495, 7.112, 15.845], [5.777, 7.59, 16.225], [6.45, 0.472, 13.842], [1.062, 2.018, 15.071], [8.704, 9.586, 15.047], [6.696, 7.039, 18.645], [3.57, 4.732, 14.155], [3.819, 3.598, 18.722], [2.593, 3.418, 20.252], [8.997, 1.503, 16.949], [9.77, 8.469, 16.194], [8.112, 3.48, 15.195], [9.796, 5.672, 20.93], [1.548, 0.9, 16.707], [6.236, 8.188, 12.616], [2.105, 4.857, 15.326]]}, "structure_after_r2SCAN": {"cell_angstrom": [10.5, 10.5, 30.0], "elements": "O O Si O O O O O O Si Si O Si Si Si O O O Si O O O Si O O O Si Si O O Si O O O Si O Si O O Si O O O O O Si O Si O Si Si O O Si Si Si O O O O O Si O O O O Si Si O O O O Hf Hf O Hf O O Hf O Hf O O Hf Hf O Hf O Hf O O O O O O Hf O O O O O Hf O Hf O O Hf Hf O O Hf O O O O O O O O O Hf O O O O Hf O O Hf Hf Hf O O Hf O Hf Hf O O O O O Hf O O Ta Lu Ta O Ta O O O O O O O O O O Ta Ta O O Ta O O Lu O O", "tags": "10000100011111010100010000011110100100011101110110011100100100010010101011121212111122212122221111112211112121212221212212112212111122222222112211111111111111111111111111", "positions_angstrom": [[5.437, 4.454, 10.342], [2.27, 1.735, 8.553], [4.449, 5.534, 6.355], [8.019, 7.15, 5.363], [8.524, 3.012, 6.587], [10.44, 4.937, 10.701], [5.318, 6.712, 5.614], [0.569, 9.319, 8.803], [6.514, 10.289, 7.853], [2.748, 0.787, 9.78], [2.502, 7.548, 12.053], [5.836, 8.476, 9.859], [9.208, 1.254, 12.156], [1.325, 10.258, 12.31], [6.81, 8.898, 8.67], [7.852, 0.616, 11.498], [5.598, 1.404, 5.99], [8.33, 9.045, 9.284], [6.651, 0.181, 6.255], [6.735, 7.722, 7.56], [9.37, 0.597, 8.006], [2.294, 0.579, 13.317], [8.494, 4.187, 7.7], [1.124, 5.967, 8.478], [9.398, 8.479, 7.054], [2.342, 7.92, 7.332], [1.857, 1.486, 6.965], [9.496, 3.668, 10.357], [3.49, 1.951, 10.714], [5.029, 5.608, 14.762], [6.364, 0.936, 12.081], [7.057, 4.287, 8.4], [2.877, 6.509, 13.251], [2.818, 5.676, 6.261], [5.484, 4.293, 8.745], [8.728, 1.924, 13.538], [4.62, 2.615, 6.488], [8.17, 0.663, 5.818], [8.886, 5.684, 7.284], [5.278, 8.864, 11.322], [1.501, 8.684, 12.619], [6.656, 4.949, 12.749], [1.88, 10.378, 6.733], [3.777, 8.302, 11.449], [9.897, 2.282, 11.089], [1.308, 5.488, 10.02], [4.791, 5.529, 7.95], [2.072, 2.078, 13.908], [5.268, 10.511, 11.334], [1.972, 9.331, 7.966], [1.638, 6.504, 7.012], [8.004, 3.991, 10.849], [10.261, 10.586, 12.52], [6.525, 3.979, 11.459], [9.27, 1.555, 6.683], [6.573, 7.714, 5.941], [1.774, 6.769, 10.858], [0.367, 1.914, 6.406], [4.869, 4.063, 5.755], [3.878, 4.189, 12.412], [4.868, 2.918, 8.089], [9.285, 6.987, 6.401], [3.149, 9.836, 8.958], [6.069, 2.506, 11.91], [9.59, 3.572, 8.728], [6.321, 9.27, 5.468], [2.913, 3.314, 11.406], [9.541, 9.507, 8.31], [1.667, 0.198, 10.81], [3.066, 2.214, 6.168], [2.375, 4.272, 10.213], [0.346, 6.641, 6.01], [4.43, 0.942, 20.086], [8.325, 4.163, 20.571], [7.221, 10.239, 18.746], [2.56, 1.243, 22.946], [4.68, 5.552, 19.129], [7.81, 10.334, 22.468], [6.959, 9.372, 20.737], [6.058, 7.929, 24.481], [5.591, 9.368, 17.729], [9.536, 1.297, 20.749], [-0.309, 3.879, 20.212], [7.617, 1.51, 15.102], [9.559, 6.49, 22.958], [2.556, 5.116, 24.431], [7.813, 3.826, 24.054], [3.452, 2.77, 14.602], [4.311, 9.077, 24.052], [4.98, 9.338, 19.922], [0.811, 7.606, 22.665], [4.308, 2.361, 22.661], [4.31, 7.608, 22.663], [2.558, 10.367, 24.414], [3.949, 7.813, 18.093], [4.362, 7.324, 20.064], [4.005, 4.917, 16.894], [0.379, 1.664, 18.59], [1.799, 5.225, 18.183], [8.671, 8.706, 20.107], [9.558, 7.928, 24.48], [2.56, 6.49, 22.958], [2.507, 6.685, 20.741], [0.874, 2.204, 20.371], [7.942, 2.713, 19.046], [-0.156, 6.62, 18.485], [6.059, 6.493, 22.955], [8.909, 0.934, 18.714], [9.564, 2.676, 24.474], [2.918, 2.574, 17.436], [7.81, 9.08, 24.053], [6.186, 7.31, 20.968], [7.815, 5.085, 22.475], [0.814, 2.36, 22.656], [0.805, 10.332, 22.467], [6.237, 2.678, 16.526], [6.062, 10.372, 24.424], [8.367, 8.022, 17.199], [4.315, 10.333, 22.468], [9.564, 5.118, 24.432], [0.887, 5.614, 20.031], [2.56, 2.673, 24.481], [6.226, 0.916, 20.918], [7.793, 7.002, 14.592], [4.305, 5.082, 22.475], [4.309, 3.826, 24.056], [6.014, 10.576, 16.102], [6.06, 5.119, 24.426], [0.568, 5.664, 16.659], [4.387, 1.539, 16.303], [8.438, 7.075, 19.043], [2.557, 1.17, 20.794], [7.808, 7.609, 22.664], [9.562, 1.241, 22.948], [6.06, 2.679, 24.477], [0.81, 9.076, 24.052], [6.06, 1.243, 22.949], [2.562, 7.926, 24.484], [9.559, 10.37, 24.423], [7.811, 2.36, 22.661], [7.701, 5.09, 18.978], [4.644, 2.846, 19.475], [0.812, 3.825, 24.054], [0.81, 5.081, 22.473], [1.772, 2.99, 12.564], [5.13, 6.427, 17.218], [6.538, 8.944, 14.473], [7.781, 3.738, 17.278], [-0.275, 10.075, 17.238], [6.959, 5.382, 14.556], [6.764, 5.397, 16.684], [2.999, 0.299, 15.922], [9.507, 4.466, 16.939], [4.448, 0.517, 18.133], [0.26, 7.429, 15.734], [5.434, 7.961, 16.079], [6.304, 0.636, 13.691], [0.876, 2.11, 14.959], [8.456, 9.934, 14.988], [6.365, 7.469, 18.491], [3.374, 4.902, 14.135], [3.451, 4.015, 18.604], [2.166, 3.851, 20.11], [8.664, 1.824, 16.852], [9.534, 8.8, 16.086], [7.849, 3.782, 15.083], [9.366, 6.108, 20.795], [1.278, 1.143, 16.708], [6.119, 8.353, 12.57], [1.828, 5.01, 15.211]]}, "run_times": ["melt and quench of 2 cells with the learned potential PET-MAD, 64 runs (170 atoms): 3,289 to 6,056 s each on 4 vCPUs (AMD EPYC, Intel Xeon).", "r²SCAN relaxation, 127 runs (170 atoms): 133 to 1,243 s each on 16 vCPUs (AMD EPYC, Intel Xeon).", "HSE06 single point, 4 runs (170 atoms): 658 to 1,104 s each on 16 vCPUs (AMD EPYC, Intel Xeon)."]}